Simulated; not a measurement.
{"formula": "Ba3Al2Si2", "space_group": "Immm", "property": "surface energy and work function", "of": {"face": "(0 1 3)", "termination": "Ba, with Al at 0.58 Å beneath it as cut"}, "method": {"name": "r²SCAN on a slab", "program": "dft", "known_error": "In our r²SCAN tests, work functions were 0.2 eV too low on average and up to 0.7 (37 faces of 16 crystals), and five elements' mean surface energies within 21% of measurement; compounds' are untested."}, "notes": ["The surface stress is rough: in our test on one face of a metal, it went from 0.8 to 1.9 N/m with the mesh and the thickness.", "The cut breaks 11.0 Ba–Al (3.51 to 3.60 Å), 11.0 Ba–Ba (4.25 to 4.27 Å), 11.0 Ba–Si (3.51 to 3.70 Å) and 1.8 Al–Al (2.60 Å) bonds per nm², for the two new faces together.", "The slab is bare and stoichiometric. A learned potential (PET-OMat) chose its cut and starting positions, from which r²SCAN relaxed it. A reconstruction may have been missed, and no other thickness was tried."], "caution": "The crystal's structure or ground state is in some doubt; see the notes after the results.", "values": {"surface_energy_J_per_m2": 0.72, "work_function_eV": 1.86, "tensile_surface_stress_averaged_over_directions_N_per_m": 0.6, "outer_atoms_move_out_from_slab_middle_A": {"Ba": -0.16}}, "structure": {"cell": {"a": 4.309, "b": 5.149, "c": 19.971}, "sites": [["Ba", "2a", 0, 0, 0], ["Ba", "4j", 0.5, 0, 0.1846], ["Al", "4i", 0, 0, 0.4348], ["Si", "4j", 0.5, 0, 0.3667]], "relaxed_in": "r²SCAN", "starting_structure": "a measured one from the Crystallography Open Database", "slab": {"atoms": 28, "thickness_A": 16.3, "surface_cell": {"a": 4.31, "b": 12.81, "gamma": 80.3}}}, "ground_state": {"method": "r²SCAN", "program": "dft", "energy_above_hull_meV_per_atom": 0, "magnetic_order": "none"}, "notes_on_the_results": {"notes": ["The remaining notes are on the crystal's structure and ground state.", "Its volume ends 6% larger than in the measured structure from which it began, which is beyond the usual error."]}, "run_times": {"this_property": ["The learned potential PET-OMat, first guess at the structure, which DFT may not use (7 atoms): 12 s on 4 vCPUs (AMD EPYC).", "The learned potential PET-OMat, screening and relaxations of candidate slabs, 3 runs (at most 112 atoms): from 31 s (1 face) to 1.9 min (13 faces) on 16 vCPUs, summing to 3.0 min.", "r²SCAN relaxation in a fixed cell, 4 runs (cell with vacuum): from 12 s (14 atoms, 63 k-points, 4 steps) to 58 s (21 atoms, 36 k-points, 5 steps) on 16 vCPUs (AMD EPYC), summing to 2.5 min.", "r²SCAN single point, 8 runs: from 14 s (14 atoms, 143 k-points, cell with vacuum) to 77 s (21 atoms, 78 k-points, cell with vacuum) on 16 vCPUs (AMD EPYC), summing to 4.9 min.", "Together these used 2.8 vCPU-hours.", "These runs were for 4 cuts of its faces together."]}}